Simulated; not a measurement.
{"material": "4 layers of MoS₂, stacked as AbA BcB CaC AbA, in a vertical field", "series": ["4 layers of MoS₂, stacked as AbA BcB CaC AbA: the vertical field changes"], "method": "Plane-wave PAW DFT in VASP, for free-standing layers, in r²SCAN+rVV10, rev-vdW-DF2 and LDA at 380 eV and 12×12 k-points. Each method's structures were relaxed with no field or carriers, and their atoms are held, so only the electrons respond. A uniform field is applied across the layers, with a dipole correction. The stated field is the one in the vacuum, which is D/ε₀, and is positive upward. HSE06 gives single points on the r²SCAN+rVV10 structures, at 350 eV and 6×6 k-points. Levels are generalised Kohn–Sham ones, on the mesh and the lines of symmetry, or for HSE06 on its mesh and at the main method's edges and valleys. There is no spin or spin–orbit coupling. Each layer's type of structure is assumed, and it may never have been made in that form. The FFT grids are set by hand, so that compared runs share them, and VASP warns wherever one is under its accurate size.", "definitions": "A stacking's letters are its planes' sites from the bottom, with capitals for the anions and a space between layers. The potential's step is the electrostatic potential in the vacuum above less that below, and so is positive where the dipole points up. Here the applied field's own drop is taken out, so the step has the layers' own dipole and the induced one. The screened thickness is the step's slope against the field, which for a uniform slab is its thickness times 1 − 1/ε. A gap is null where it wasn't calculated, or where the vacuum's own levels come near the conduction edge. Each list runs over the stated points.", "known_errors": ["The response to a field wasn't checked against measurements. With no field, r²SCAN+rVV10's steps are 10% off measured ones in bilayers and 20% in thicker stacks, for BN and dichalcogenides. It puts MoS₂'s above those of WS₂, MoSe₂ and WSe₂, where the one study of all four puts it lowest.", "With the atoms held, the lattice's own response is missing.", "Band edges and gaps weren't checked against measurements. These methods' gaps, HSE06's included, are usually under a free layer's quasiparticle gap."], "fields_V_per_nm": [-2, -1, -0.4, 0, 0.4, 1, 2], "stack": {"potential's_step_mV": {"r²SCAN+rVV10": [-4280.0, -2223.2, -989.5, -166.9, 655.6, 1889.2, 3945.8], "rev-vdW-DF2": [-4378.5, -2283.7, -1027.1, -189.2, 648.6, 1905.2, 4000.2], "LDA": [-4418.2, -2334.3, -1084.3, -250.9, 582.6, 1832.6, 3917.2], "HSE06": [-4213.3, null, null, -152.8, null, null, 3907.7]}, "screened_thickness_A": {"r²SCAN+rVV10": 20.56, "rev-vdW-DF2": 20.95, "LDA": 20.84, "HSE06": 20.3}, "gap_eV": {"r²SCAN+rVV10": [0.856, 1.068, 1.133, 1.061, 0.981, 0.846, 0.598], "rev-vdW-DF2": [0.908, 0.992, 0.99, 0.966, 0.926, 0.843, 0.632], "LDA": [0.835, 0.865, 0.846, 0.82, 0.785, 0.716, 0.576], "HSE06": [1.22, null, null, 1.478, null, null, 0.983]}}, "r²SCAN+rVV10_structure_of_the_stack": {"cell_A": [[2.7463, -1.5856, 0.0], [2.7463, 1.5856, 0.0], [0.0, 0.0, 37.0]], "fractional_positions": {"S": "0.0000 0.0000 0.2059; 0.0000 0.0000 0.2901; 0.3333 0.3333 0.3740; 0.3333 0.3333 0.4582; 0.6667 0.6667 0.5418; 0.6667 0.6667 0.6261; 0.0000 0.0000 0.7099; 0.0000 0.0000 0.7941", "Mo": "0.3333 0.3333 0.2480; 0.6667 0.6667 0.4161; 0.0000 0.0000 0.5839; 0.3333 0.3333 0.7520"}}, "run_times": ["r²SCAN+rVV10 relaxation in VASP, 2 runs (3 atoms): 91 to 117 s each on 8 vCPUs (AMD EPYC).", "r²SCAN+rVV10 relaxation in VASP (12 atoms): 511 s on 16 vCPUs (AMD EPYC).", "r²SCAN+rVV10 single point and bands in a field in VASP, 6 runs (12 atoms): 208 to 1,862 s each on 32 vCPUs (AMD EPYC, Intel Xeon).", "r²SCAN+rVV10 single point and bands in VASP (12 atoms): 291 s on 32 vCPUs (AMD EPYC).", "rev-vdW-DF2 relaxation in VASP, 2 runs (3 to 12 atoms): 71 to 476 s each on 8 vCPUs (AMD EPYC).", "rev-vdW-DF2 single point and bands in a field in VASP, 6 runs (12 atoms): 169 to 998 s each on 16 vCPUs (AMD EPYC, Intel Xeon).", "rev-vdW-DF2 single point and bands in VASP (12 atoms): 214 s on 16 vCPUs (AMD EPYC).", "LDA relaxation in VASP, 2 runs (3 to 12 atoms): 29 to 455 s each on 8 vCPUs (AMD EPYC).", "LDA single point and bands in a field in VASP, 6 runs (12 atoms): 101 to 904 s each on 16 vCPUs (AMD EPYC, Intel Xeon).", "LDA single point and bands in VASP (12 atoms): 104 s on 16 vCPUs (AMD EPYC).", "HSE06-D3(BJ) single point in VASP, 3 runs (12 atoms): 1,649 to 3,304 s each on 32 vCPUs (AMD EPYC, Intel Xeon)."]}